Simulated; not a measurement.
{"formula": "RbPu2S6", "space_group": "Immm", "property": "magnetic ground state among collinear orders", "method": {"name": "r²SCAN+rVV10", "program": "dft", "known_error": "On compounds of Ce, Yb and the actinides in our tests, it told rightly whether a magnet has a net moment or is an antiferromagnet in 29 of 41, and gave moments to 30 of 43 that have no magnetic order."}, "notes": ["The moments are spins alone, and a site's is that within a sphere whose radius is about 0.4 of its atom's shortest bond.", "A label such as S1 counts that element's sites, in the structure's order.", "The values with spin–orbit coupling rest on a further run, with no atom moved and the spins started along c. All the others leave it out. A small change in an actinide's spin doesn't show that the coupling matters little.", "The polarisation is averaged over about 0.1 eV.", "A partly filled 5f shell has several states in r²SCAN, and a calculation can end in one that is up to 0.1 eV per atom above the lowest, with another gap and another ranking of the magnetic orders.", "The moments on plutonium are the spins alone, without the orbital moment, which opposes the spin and is usually as large or larger. The real moments on plutonium, and their order, may be quite different, or they may vanish. With five 5f electrons plutonium's real moment is about 1 μB at most, and with six it is zero, so a larger spin here doesn't mean a larger real moment.", "r²SCAN+rVV10 can give a metal moments that are too large, or that the real one lacks, and can choose the wrong order."], "caution": "Some of these results are doubtful; see the notes after them.", "values": {"magnetic_order": "ferromagnetic", "kind_of_order_is_decided_in_this_method": false, "net_moment_μB_per_formula_unit": 9.0, "magnetisation_T": 0.47, "site_moments_μB": {"Pu": 4.4, "S1": -0.1, "S2": -0.04}, "spin_polarisation_at_fermi_level_percent": 100, "whole_band_gap_of_the_insulating_spin_eV": 2.35, "with_spin_orbit": {"sizes_of_spin_moments_μB": {"Pu": 4.19}, "net_spin_moment_μB_per_formula_unit": 8.68}, "without_it_on_the_same_k_points": {"sizes_of_spin_moments_μB": {"Pu": 4.42}, "net_spin_moment_μB_per_formula_unit": 9.0}, "list_of_orders_from_another_structure_or_filling": [{"order": "parallel spins", "energy_meV_per_magnetic_atom": 0}, {"order": "spins opposed in none of the Pu–Pu pairs at 4.04 Å, none at 4.26 Å, none at 5.45 Å and all at 7.66 Å", "energy_meV_per_magnetic_atom": 0.1}, {"order": "spins opposed in half of the Pu–Pu pairs at 4.04 Å, 1/4 at 4.26 Å, half at 5.45 Å and none at 7.66 Å", "energy_meV_per_magnetic_atom": 1.3}, {"order": "spins opposed in none of the Pu–Pu pairs at 4.04 Å, all at 4.26 Å, none at 5.45 Å and all at 7.66 Å", "energy_meV_per_magnetic_atom": 4.3}, {"order": "spins opposed in none of the Pu–Pu pairs at 4.04 Å, half at 4.26 Å, all at 5.45 Å and none at 7.66 Å", "energy_meV_per_magnetic_atom": 5.8}]}, "structure": {"cell": {"a": 4.039, "b": 5.439, "c": 20.53}, "sites": [["Rb", "2a", 0, 0, 0], ["Pu", "4j", 0.5, 0, 0.313], ["S", "4i", 0, 0, 0.2207], ["S", "8l", 0, 0.1908, 0.3955]], "relaxed_in": "r²SCAN+rVV10", "starting_structure": "a guess, made by putting other elements into another crystal's structure, and relaxing or resizing it with learned potentials"}, "ground_state": {"method": "r²SCAN+rVV10", "program": "dft", "energy_above_hull_meV_per_atom": 0}, "notes_on_the_results": {"notes": ["By their coarse meshes of k-points, the list's energies can be several meV off.", "The runs in the list of orders had another structure, spin state or filling of the orbitals than the ground state, so their energies don't measure the coupling of its spins.", "The magnetic order is undecided, since an order that lay near or below parallel spins in rougher runs has no final run on this structure. The values are for the lowest that has one. The pairs that S bridges at over 140° are Pu–S–Pu at 5.44 Å (151°).", "This is the lowest state found from 11 collinear starts. The list's distances and energies, per Pu, are from rougher runs with fewer k-points, on the structure to which parallel spins first relaxed. With the two compared states relaxed and with the full k-points, the best other state (spins opposed in none of the pairs at 4.04 Å, all at 4.26 Å, none at 5.45 Å and all at 7.66 Å) lies 12.0 meV per Pu higher. The list leaves out further states, from +6.0 up.", "Parallel spins gain 22 meV per Pu by a distortion that changes the crystal's symmetry, to which an opposed order led. Much of that gain may come from another filling of the f orbitals, and not from the atoms' moves.", "A distortion to a lower symmetry shifts atoms by up to 0.02 Å, which is averaged out in the structure that is given. Before that averaging, Pu has 8 S at 2.76 to 2.85 Å.", "Another order, which lay 0.1 meV per Pu above parallel spins in the rougher runs, has no final run on this state's structure. So their lead may be smaller.", "It is a half-metal, with its gap in the minority spin. r²SCAN puts the filled 5f levels of plutonium too high and the empty ones too low, which can close a gap, and then makes its magnetic order and spin polarisation unreliable.", "Spin–orbit coupling takes the ground state's density of states at the Fermi level from 0.38 to 0.59 per eV per atom. So large a change may come from a sharp peak, and is then unreliable."]}}